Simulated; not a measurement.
{"formula": "Sm", "space_group": "R-3m", "property": "relaxed structure and ground state", "method": {"name": "vdW-DF3-opt2", "program": "VASP 6.6.1", "in_general": "The crystal is relaxed with density functional theory in VASP, a plane-wave PAW code, using vdW-DF3-opt2, a nonlocal van der Waals functional, with spin. DFT starts from a learned potential's guess (PET-MAD or PET-OMat) where that lies near the starting structure, and from the starting structure too where the guess goes far. A few collinear magnetic orders are tried wherever a moment survives, and the relaxation keeps the starting symmetry unless such an order lowers it. All this is at 0 K, for perfectly ordered crystals, without zero-point energy, spin–orbit coupling or a Hubbard U. VASP gives the energies, forces and stresses, and our own optimiser moves the atoms and the cell, with the stress corrected for the finite cutoff.", "caveats": ["Holding 4f in the core can leave false steps in formation energy against La and Lu, which keep it in the valence. We haven't measured them in vdW-DF3-opt2. A frozen 4f shell overstates the lanthanides' contraction. In our r²SCAN tests against measured cells, insulators' volumes were typically 2% too large with Pr or Nd and 1 to 2% too small with Dy to Tm, against 0.5% too large with Y, La or Lu.", "Our PAW files hold the 4f electrons of Sm in the core, as those of a trivalent ion, so its 4f moments and levels are left out unless a method treats that shell by name."]}, "notes": ["Sm is calculated as trivalent, with its 4f electrons held in the core, so their moment and levels are left out.", "Holding 4f in the core can leave false steps in formation energy against La and Lu, which keep it in the valence. We haven't measured them in vdW-DF3-opt2. A frozen 4f shell overstates the lanthanides' contraction. In our r²SCAN tests against measured cells, insulators' volumes were typically 2% too large with Pr or Nd and 1 to 2% too small with Dy to Tm, against 0.5% too large with Y, La or Lu."], "values": {"volume_Å3_per_atom": 32.24, "density_g_per_cm3": 7.74, "formation_energy_eV_per_atom": 0.0, "band_gap_eV": 0.0, "magnetic_order_without_4f_moments": "none"}, "structure": {"cell": {"a": 3.594, "c": 25.943}, "sites": [["Sm", "3a", 0, 0, 0], ["Sm", "6c", 0, 0, 0.2226]], "relaxed_in": "vdW-DF3-opt2", "starting_structure": "a measured one from the Crystallography Open Database", "before_relaxation": {"space_group": "R-3m", "cell": {"a": 3.621, "c": 26.249}, "sites": [["Sm", "3a", 0, 0, 0], ["Sm", "6c", 0, 0, 0.2222]]}}, "measured": ["Measured at an unlisted temperature: a = 3.621 Å and c = 26.249 Å (Daane et al., Acta Crystallographica, 1954; COD 9014498). The relaxed volume is 2.6% smaller. In the measured cell, the relaxed fractional coordinates put every atom within 0.01 Å of its measured place."], "notes_on_the_results": {"notes": ["Relaxed Sm: space group R-3m, 3 atoms in the primitive cell, 32.24 Å³ per atom, 7.74 g/cm³", "Neighbours: Sm1 has 12 Sm (6 at 3.54 and 6 at 3.59 Å) [cuboctahedron]. Sm2 has 12 Sm (3 at 3.54, 3 at 3.57 and 6 at 3.59 Å) [anticuboctahedron].", "Formation energy: 0.000 eV per atom, from rhombohedral Sm (space group R-3m).", "Magnetism: no moments. No lower state came from starting with parallel or opposed spins. Sm's 4f moment is left out, since its 4f electrons are held in the core.", "Band gap (vdW-DF3-opt2): none, so it is a metal. The density of states at the Fermi level, averaged over about 0.1 eV, is 1.20 per eV per atom."]}, "run_times": {"this_calculation": ["VASP, vdW-DF3-opt2 single point, 7 runs (light settings): from 16 s (3 atoms, 392 k-points) to 1.9 min (6 atoms, 196 k-points, spin-polarised) on 16 vCPUs, summing to 4.9 min.", "The learned potential PET-OMat, finite-difference Hessian to precondition DFT's relaxation, 2 runs (3 atoms): 9 to 10 s each on 4 vCPUs (Intel Xeon).", "VASP, vdW-DF3-opt2 relaxation, 2 runs (3 atoms, 4 steps): 61 s (242 k-points) and 3.3 min (1,250 k-points) on 16 vCPUs.", "VASP, vdW-DF3-opt2 single point with band energies (3 atoms, 578 k-points, bands at 144 k-points): 51 s on 16 vCPUs (AMD EPYC).", "Together these used 2.7 vCPU-hours."]}}